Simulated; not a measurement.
{"formula": "Sr2V0.25Ir0.75O4", "space_group": "I4/mmm", "property": "random alloy", "of": {"alloy": "Sr2V1-xIrxO4", "x": 0.75}, "method": {"name": "r²SCAN+U (U = 1 eV on V) on a special quasirandom cell of 112 atoms, at 0 K and without the entropy of mixing; the gap is HSE06's without spin–orbit coupling, from that cell's highest filled level to its lowest empty one", "program": "The DFT code, and icet 4.0 for the arrangement", "known_error": "We have no test on such magnets, and in our tests on 44 magnetic insulators of 3d metals HSE06 missed the measured gap by 0.7 eV on average."}, "notes": ["Those differ slightly, which adds to the error of any difference between the runs, and can by itself fail a check.", "The gap is that of one small arrangement, whose outermost levels may lie on a few atoms, so it can differ in a larger cell.", "In our tests two codes' mixing energies differed by up to 1.3 meV per atom, which here would be 0.05 eV in the interaction parameter.", "HSE06 can hold up the moments of an open d shell, and open a false gap in a compound that is really a metal, or make a real gap far too wide.", "r²SCAN+U can choose the wrong magnetic order for an end member, or give one to a crystal that really has none.", "Spin–orbit coupling is left out, though it is strong on Ir, and can change or remove the moments, and with them the order and any gap.", "The cell holds only 4 V atoms, so it is a rough stand-in for a random alloy.", "The distances are means over each shared site's 6 nearest atoms.", "The formation energy is relative to fcc Sr (ferromagnetic in r²SCAN, unlike the real metal; the moments lower that metal by about 8 meV per Sr atom), fcc Ir, V's fitted energy and O₂'s fitted energy."], "caution": "Some of these results are doubtful; see the notes after them.", "values": {"band_gap_eV": 0.72, "mixing_energy_meV_per_atom": -20.2, "interaction_parameter_eV_per_shared_site": -0.754, "formation_energy_eV_per_atom": -2.466, "net_spin_moment_μB_per_atom": null, "mean_sizes_of_spin_moments_in_atomic_spheres_μB": {"Ir": 0.3, "V": 0.29}, "density_g_per_cm3": 6.89, "volume_Å3_per_atom": 13.64, "volume_above_vegards_law_percent": -0.5, "mean_nearest_neighbour_distances_Å": {"V–O": 1.91, "Ir–O": 2.01}}, "structure": {"cell": {"a": 3.852, "c": 12.875}, "sites": [["Sr", "4e", 0, 0, 0.3518], [{"V": 0.25, "Ir": 0.75}, "2a", 0, 0, 0], ["O", "4c", 0, 0.5, 0], ["O", "4e", 0, 0, 0.1594]], "relaxed_in": "r²SCAN+U", "starting_structure": "one between the relaxed Sr2VO4 and Sr2IrO4, both begun in the structure of Sr2VO4, which is a measured one from the Crystallography Open Database"}, "ground_state": {"method": "r²SCAN+U", "program": "dft", "energy_above_hull_meV_per_atom": 36}, "notes_on_the_results": {"notes": ["By a learned potential, Sr2IrO4 would distort in this structure and gain 33 meV per atom. Its energy and volume leave that out, while the alloy's cell was free to distort, so the mixing energy may be too low, and the departure from Vegard's law may be the distortion's.", "Among measured and predicted phases the hull is of Sr7Ir4O15 (P2_1), Sr4IrO6 (R-3c), Sr3V2O8 (R-3m) and Ir, and lies 56 meV per atom below the end members in this structure, from which the mixing energy is taken.", "The cell's spins were started in the antiferromagnetic order that was found for Sr2VO4, with its ions' orbitals filled as in the end members. Another cell, which was started in Sr2IrO4's order, gave a mixing energy of −18.1 meV per atom, at x = 0.733. No other start was tried, so a lower state may exist, and a real alloy's spins may be disordered. The mixing energy is taken from each end member's own lowest state, which for Sr2IrO4 is ferromagnetic.", "Of its spins, 5 of the 9 on Ir and 1 of the 2 on V ended reversed.", "The cell's net moment of 0.04 μB per atom doesn't count as a value, since it depends on how this one arrangement shares the atoms between the two directions of spin.", "A U can give moments to a compound with one d electron that really has none, as it does the metal SrVO₃, and VO₂, whose ions really pair. An end member here has similarly small moments, so the alloy's values may share that doubt.", "The structure is the supercell's average, in Sr2VO4's symmetry, and the atoms lie up to 0.47 Å from its sites. A learned potential took the relaxation's first steps, and DFT finished it."]}, "run_times": {"this_property": ["r²SCAN+U single point, 20 runs: from 5 s (7 atoms, 100 k-points, spin-polarised) to 1.9 min (14 atoms, 256 k-points, spin-polarised) on 4 vCPUs, summing to 7.6 min.", "r²SCAN+U single point (14 atoms, 144 k-points, spin-polarised, light settings): 7 s on 16 vCPUs (AMD EPYC).", "r²SCAN+U single point (14 atoms, 50 k-points, spin-polarised): 3 s on one H100 GPU.", "r²SCAN+U single point, 2 runs (spin-polarised): 12 min (112 atoms, 75 k-points) and 16 min (105 atoms, 80 k-points) on 32 vCPUs (AMD EPYC).", "r²SCAN+U search for the lowest filling of the orbitals, 5 runs (spin-polarised, light settings): from 4 s to 21 min (both of those: 14 atoms, 3×3×3 k-mesh) on 4 vCPUs, summing to 27 min.", "r²SCAN+U relaxation, 2 runs (spin-polarised): 24 s (7 atoms, 243 k-points, 7 steps) and 77 s (14 atoms, 120 k-points, 16 steps) on 4 vCPUs (Intel Xeon).", "r²SCAN+U relaxation, 2 runs (14 atoms, spin-polarised): 4 s (120 k-points, 3 steps) and 4 s (200 k-points, 6 steps) on one H100 GPU.", "r²SCAN+U relaxation, 2 runs (14 atoms, spin-polarised): 17 s (200 k-points, 2 steps) and 40 s (120 k-points, 14 steps) on 16 vCPUs (AMD EPYC).", "r²SCAN+U relaxation, 2 runs (spin-polarised, 7 steps): 18 min (112 atoms, 48 k-points) and 19 min (105 atoms, 36 k-points) on 32 vCPUs (AMD EPYC).", "r²SCAN+U single point (14 atoms, 48 k-points, spin-polarised): 49 s on 4 vCPUs (Intel Xeon Platinum 8375C).", "r²SCAN+U single point with band energies, 3 runs (14 atoms, 200 k-points, spin-polarised): from 22 s (bands at 17 k-points) to 68 s (bands at 128 k-points) on 4 vCPUs (Intel Xeon), summing to 2.1 min.", "r²SCAN+U single point with band energies, 2 runs (112 atoms, 75 k-points, spin-polarised): 17 min (bands at 31 k-points) and 24 min (bands at 97 k-points) on 32 vCPUs (AMD EPYC).", "The learned potential PET-MAD, first guess at the structure, which DFT may not use (7 atoms): 14 s on 4 vCPUs (AMD EPYC).", "r²SCAN single point, 7 runs: from 7 s (7 atoms, 100 k-points, spin-polarised) to 22 s (7 atoms, 972 k-points, spin-polarised) on 4 vCPUs (AMD EPYC), summing to 86 s.", "r²SCAN single point, 3 runs (spin-polarised): from 8 s (14 atoms, 144 k-points, light settings) to 19 s (28 atoms, 144 k-points, light settings) on 16 vCPUs (AMD EPYC), summing to 37 s.", "r²SCAN relaxation, 3 runs (spin-polarised): from 10 s (7 atoms, 400 k-points, 5 steps) to 14 s (14 atoms, 486 k-points, 4 steps) on 16 vCPUs (AMD EPYC), summing to 37 s.", "r²SCAN single point with band energies (7 atoms, 972 k-points, bands at 210 k-points, spin-polarised): 13 s on 16 vCPUs (AMD EPYC).", "The learned potential PET-OMat, relaxations of the shaken end members, with the choice of their supercell, 2 runs: 1.9 min (105 atoms) and 2.0 min (112 atoms) on 4 vCPUs (AMD EPYC).", "icet and the learned potential PET-OMat, search for a special quasirandom structure, and its relaxation to start DFT from, 2 runs: 90 s (105 atoms) and 1.9 min (112 atoms) on 4 vCPUs (AMD EPYC).", "r²SCAN+U relaxation, unconverged, 4 runs (105 atoms, 36 k-points, spin-polarised, 6 steps): 32 to 66 min each on 16 vCPUs (AMD EPYC), summing to 2.9 h.", "r²SCAN+U relaxation, unconverged, 2 runs (112 atoms, 48 k-points, spin-polarised, 6 steps): 26 to 29 min each on 32 vCPUs (AMD EPYC).", "r²SCAN+U relaxation, unconverged (112 atoms, 48 k-points, spin-polarised, 6 steps): 2.5 h on 32 vCPUs (Intel Xeon).", "HSE06 single point with band energies (112 atoms, 4 k-points, bands at 2 k-points, spin-polarised): 15 min on 32 vCPUs (Intel Xeon).", "PBEsol+U single point, 6 runs (112 atoms, 4 k-points, spin-polarised): 54 to 85 s each on 16 vCPUs (AMD EPYC), summing to 7.0 min.", "PBEsol+U search for the lowest filling of the orbitals (112 atoms, 4 k-points, spin-polarised, light settings): 16 min on 16 vCPUs (AMD EPYC).", "PBEsol+U single point (112 atoms, 4 k-points, spin-polarised): 4.8 min on 16 vCPUs (AMD EPYC).", "HSE06 single point with band energies (112 atoms, 4 k-points, bands at 2 k-points, spin-polarised): 2.5 h on 32 vCPUs (Intel Xeon).", "Together these used 315 vCPU-hours and 11 s of an H100.", "Its runs, timed or not, include those on its pure end members."]}}